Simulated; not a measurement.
{"formula": "La4N2Te3", "space_group": "C2/m", "property": "band gap", "method": {"name": "HSE06, without phonons or spin–orbit coupling, but for the values that name the coupling", "program": "dft", "known_error": "In our tests on 150 semiconductors to which it gave 1 to 4 eV, HSE06 missed the measured gap by 0.3 eV on average, and was up to about 1 eV too narrow in ionic ones."}, "notes": ["The change that spin–orbit coupling makes to the gap is from HSE06 made self-consistent with it.", "In our tests on 16 gaps under 4 eV, HSE06 with the coupling was 0.2 eV narrower than measured on average, and it can be 1 eV narrower in an ionic crystal.", "Coordinates of k are in the reciprocal axes of the conventional cell."], "caution": "The crystal's structure or ground state is in some doubt; see the notes after the results.", "structure": {"cell": {"a": 14.354, "b": 4.306, "c": 9.781, "beta": 121.31}, "sites": [["La", "4i", 0.1255, 0, 0.4139], ["La", "4i", 0.3086, 0, 0.8628], ["N", "4i", 0.3066, 0, 0.6359], ["Te", "2a", 0, 0, 0], ["Te", "4i", 0.3863, 0, 0.2783]], "relaxed_in": "r²SCAN+rVV10", "starting_structure": "a calculated one from the Alexandria database"}, "values": {"band_gap_eV": 1.39, "gap_type": "indirect", "valence_top_at": "zone-boundary point k = (0, 0, 0.5)", "conduction_bottom_at": "zone-boundary point k = (1, 0, 0)", "least_direct_gap_eV": 1.85, "least_direct_gap_at": "zone-boundary point k = (1, 0, 0)", "band_gap_with_spin_orbit_eV": 1.25, "least_direct_gap_with_spin_orbit_eV": 1.71}, "ground_state": {"method": "r²SCAN+rVV10", "program": "dft", "energy_above_hull_meV_per_atom": 33, "band_gap_eV": 1.13, "band_gap_with_spin_orbit_eV": 0.99, "magnetic_order": "none"}, "notes_on_the_results": {"notes": ["The remaining notes are on the crystal's structure and ground state.", "The crystal lies 33 meV per atom above another structure of this formula, one from the Materials Project in space group Pnma."]}, "run_times": {"this_property": ["HSE06 single point with band energies, 2 runs (9 atoms): 12 s (24 k-points, bands at 1 k-point) and 33 s (81 k-points, bands at 9 k-points) on 16 vCPUs (AMD EPYC).", "HSE06+SOC single point with band energies (9 atoms, 24 k-points, bands at 1 k-point): 76 s on 16 vCPUs (AMD EPYC).", "Together these used 32 vCPU-minutes."]}}